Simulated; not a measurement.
{"formula": "Ce4AmO9", "space_group": "Imm2", "property": "plasma frequency and Fermi velocity", "method": {"name": "r²SCAN+U (U = 1 eV on Ce)", "program": "The DFT code and BoltzTraP2 26.3.1", "known_error": "In our tests on 28 metals, its plasma frequencies missed the measured ones by 13% in the median and were mostly too high, most of all in the magnets Fe and FeSn, at 1.7 and 2.6 times the measured."}, "notes": ["BoltzTraP2 interpolated the bands from 819 irreducible k-points. The sums over the Fermi surface are at 300 K, without spin–orbit coupling, averaged over magnetic domains. The plasma frequency is Drude's, unscreened. All electrons are taken to have one mean free path λ, which isn't calculated. Correlations that make electrons heavier are left out.", "In reality an actinide's 5f bands are much changed by spin–orbit coupling and by correlation, which are left out, so these figures are only a rough guide wherever those bands reach the Fermi level.", "These figures depend on the U, and this method can leave a real Mott insulator metallic.", "These are the figures of the magnetic order that is given, and can change much with that order.", "Where Ce's 4f states lie at the Fermi level, their correlation can make the real velocity and plasma frequency far lower.", "The remaining notes are on the crystal's structure and ground state.", "One compound that might be among its lowest competing phases, Ce₅Am₁₁O₂₄ (structure by analogy, space group P1, with 40 atoms in its primitive cell), went uncalculated, so the energy above the hull may be too low.", "Nearly all the compounds of Am from which the hull is built are copies of like elements' compounds, so a missing competing phase is likelier than usual.", "A partly filled 5f shell has several states in r²SCAN, and a calculation can end in one that is up to 0.1 eV per atom above the lowest, with another gap and another ranking of the magnetic orders. In our tests against measurement, r²SCAN bound trivalent americium too weakly, by about 0.8 eV for each Am atom, and tetravalent by 0.4. So it can make americium divalent where it really isn't.", "The ground state's moments on americium are the spins alone, without the orbital moments that spin–orbit coupling brings. In trivalent americium, the usual kind, the orbital moment cancels the spin, so americium may really have no moment.", "r²SCAN+U can choose the wrong magnetic order, or give one to a crystal that really has none."], "caution": "Some of these results are doubtful; see the notes after them.", "values": {"plasma_frequency_eV": 0.38, "rms_fermi_velocity_1e5_m_per_s": 0.36, "resistivity_times_mean_free_path_1e-16_ohm_m2": 133, "lowest_plasma_frequency_eV": 0.19, "highest_plasma_frequency_eV": 0.46, "resistivity_times_mean_free_path_along_best_axis_1e-16_ohm_m2": 88.1, "resistivity_times_mean_free_path_along_worst_axis_1e-16_ohm_m2": 520, "spin_polarisation_of_current_percent": 100}, "structure": {"cell": {"a": 3.814, "b": 19.574, "c": 5.524}, "sites": [["Ce", "4d", 0, 0.199, 0], ["Ce", "4d", 0, 0.3931, 0.0066], ["Am", "2a", 0, 0, 0.9528], ["O", "2b", 0, 0.5, 0.2135], ["O", "4d", 0, 0.0861, 0.2453], ["O", "4d", 0, 0.104, 0.7436], ["O", "4d", 0, 0.2984, 0.2498], ["O", "4d", 0, 0.3025, 0.7532]], "relaxed_in": "r²SCAN+U (U = 1 eV on Ce)", "starting_structure": "a guess, made by putting other elements into another crystal's structure, with its cell estimated from like compounds, by learned potentials and a fit to DFT's volumes"}, "ground_state": {"method": "r²SCAN+U", "program": "dft", "energy_above_hull_meV_per_atom": 25, "magnetic_order": "ferromagnetic"}, "notes_on_the_results": {"notes": ["The plasma frequency is 0.46 eV along c, 0.44 along a and 0.19 along b, with a root mean square of 0.38.", "The resistivity times λ is 88.1 × 10⁻¹⁶ Ω m² along a, 109 along c and 520 along b, with a harmonic mean of 133.", "The mean plasma frequency is 0.38 eV for the majority spin and 0.00 eV for the minority spin, which add in squares. In these sums the two spins have 0.62 and 0.00 states per eV and atom. With one relaxation time, the current's spin polarisation is 100%, in favour of the majority spin.", "A plasma frequency under 0.2 eV may be mostly the k-mesh's noise.", "The remaining notes are on the crystal's structure and ground state.", "Another structure of this formula, one built by analogy in space group I-4, lies 12 meV per atom below the crystal.", "In its magnetic order, a distortion strains the crystal by up to 0.2% and shifts atoms by up to 0.02 Å, which is averaged out in the structure that is given.", "r²SCAN puts the filled 5f levels of americium too high and the empty ones too low, which can close a gap, and then makes its magnetic order unreliable. Such salts are usually insulators, so the real crystal may well have a gap."]}, "run_times": {"this_property": ["r²SCAN+U single point with band energies, 6 runs (14 atoms, 640 k-points, spin-polarised): from 5.3 min (bands at 320 k-points) to 19 min (bands at 410 k-points) on 16 vCPUs, summing to 80 min.", "BoltzTraP2, band interpolation and Boltzmann transport, 3 runs (14 atoms, 11 bands): from 5 s (112 irreducible k-points) to 8 s (819 irreducible k-points) on 4 vCPUs (AMD EPYC), summing to 19 s.", "Together these used 21 vCPU-hours."]}}